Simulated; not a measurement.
{"formula": "Fr2ZrW3O12", "space_group": "C2", "property": "point defect", "of": {"defect": "Pm on Zr's site"}, "method": {"name": "DD-RSH-CAM supercell at one k-point, with the atoms held where r²SCAN left them after a search in PBEsol, and corrected for its size, with the 4f electrons of Pm held in the core, as many as Pm³⁺ has", "program": "VASP 6.6.1, with our DFT code for the band gap and the permittivities, and pydefect 0.10.1 for the correction", "known_error": "This sort of defect wasn't checked systematically, but donors' levels deeper than 0.1 eV were 0.4 eV from measured ones on average, and anion vacancies' 0.2 eV; any level at which the 4f shell of Pm gains or loses an electron is missing, and so is any charge that needs one."}, "notes": ["Charges from +3 to −1 were calculated, in a supercell of 72 atoms whose images lie 10.5 Å apart. There, at one mean-value k-point, away from Γ, VASP relaxed 14 defect structures with PBEsol, and then, with r²SCAN, the best at each charge that the defect held. A relaxation stops, often at its first step in the second functional, once it is predicted to gain under 4 meV more in the first or 8 meV in the second, and that gain is counted. One that runs out of steps may have up to 50 meV left. The size correction (after Kumagai and Oba) uses a static permittivity of 19 to 26 by axis.", "The 4f electrons of Pm are held in the core, so any band edge, level or trapping that they would bring is left out.", "Only the nearest neighbours are listed, so longer bonds may be left out.", "The remaining notes are on the crystal's structure and ground state.", "Nearly all the compounds of Fr from which the hull is built are copies of like elements' compounds, so a missing competing phase is likelier than usual.", "In a wide-gap oxide of Ti, V, Nb, Ta, Mo or W, the gap in r²SCAN is typically 0 to 15% below the measured edge of absorption, by our tests."], "caution": "Some of these results are doubtful; see the notes after them.", "values": {"host_band_gap_eV": 5.65, "stable_charges": [2, -1], "transition_levels": [{"charges": "+2/-1", "above_valence_band_eV": 2.21, "below_conduction_band_eV": 3.44}]}, "structure": {"cell": {"a": 12.809, "b": 7.478, "c": 7.409, "beta": 124.93}, "sites": [["Fr", "4c", 0.1274, 0, 0.3775], ["Zr", "2a", 0, 0.5262, 0], ["W", "2b", 0, 0.4798, 0.5], ["W", "4c", 0.247, 0.735, 0.9796], ["O", "4c", 0.0617, 0.5257, 0.3288], ["O", "4c", 0.1214, 0.3238, 0.689], ["O", "4c", 0.1275, 0.6922, 0.6924], ["O", "4c", 0.1316, 0.3288, 0.0577], ["O", "4c", 0.1354, 0.718, 0.0659], ["O", "4c", 0.1901, 0.0125, 0.9399]], "relaxed_in": "r²SCAN", "starting_structure": "a guess, made by putting other elements into another crystal's structure, with its cell estimated from like compounds, by learned potentials and a fit to DFT's volumes"}, "ground_state": {"method": "r²SCAN", "program": "our DFT code", "energy_above_hull_meV_per_atom": 0, "magnetic_order": "none"}, "notes_on_the_results": {"notes": ["VASP then ran DD-RSH-CAM on four of the defect's structures and on the perfect cell, with the atoms held. Those are the states that were stable in r²SCAN or might become so, and the hybrid hasn't tested any other charge. The valence-band top is the perfect cell's highest level, moved by r²SCAN's step from its k-point to the true top, and the gap of 5.6 eV is DD-RSH-CAM's by our DFT code. These values leave out spin–orbit coupling, which narrows the ground state's gap by 0.05 eV. DD-RSH-CAM's share of exact exchange falls from 100% at short range to 23% at long range, which is the inverse of the crystal's electronic permittivity, and is half way between at 0.4 Å. Where a band edge is made of d levels whose shell isn't full, DD-RSH-CAM's gap can be far too wide: by 1 to 3 eV in the monoxides from MnO to NiO (Liu et al., 2020, J. Phys.: Condens. Matter 32, 015502). In our tests it is 0.7 eV too wide in TiO₂, whose shell is empty, and in LiCoO₂, whose cobalt has no moment, it is 6.5 eV where HSE06 gives 4.2.", "As the Fermi level rises through the gap, the defect's charge goes from +2 to −1. (+2/−1) lies 2.21 eV above the valence-band top and 3.44 eV below the conduction-band bottom. It takes more than one electron at once (negative U), and there the charge +1 lies 0.11 eV higher and 0 lies 0.26 eV higher.", "Counting from the valence-band top, the study from r²SCAN's energies, in HSE06's gap of 4.4 eV, has (+2/+1) at 1.26 eV; (+1/−1) at 1.30 eV. That puts (+2/+1) 3.13 eV and (+1/−1) 3.08 eV below HSE06's conduction-band bottom.", "At a charge of −1, it has 6 O at 2.28 Å, where Zr had 6 O at 2.09 Å. At a charge of +2, with one unpaired electron and 86% of the atoms' spin on two O, it has 7 O at 2.21 to 2.57 Å, where Zr had 6 O at 2.09 Å, and lies 0.5 Å off the site, and 4 O atoms have moved 0.7 to 0.9 Å off their sites, and two O have formed a bond of 1.34 Å.", "At a charge of +2, DD-RSH-CAM leaves a force of 2.7 eV/Å, net of any in the perfect cell, on an atom, so that state might gain up to some tenths of an eV by relaxing."]}, "run_times": {"this_property": ["Our DFT code, r²SCAN DFPT permittivity and Born charges with their ground state (18 atoms, 3×3×3 k-mesh, 4×4×4 k-mesh for the field's response in a reduced basis): 3.5 min on 16 vCPUs (Intel Xeon).", "Our DFT code, RPA@r²SCAN dielectric matrix at one q-point with its ground state (18 atoms, 4 k-points, 1,214 empty bands, 150 eV screening cutoff): 60 s on 16 vCPUs (Intel Xeon).", "Our DFT code, DD-RSH-CAM single point (18 atoms, 16 k-points): 54 s on 16 vCPUs (Intel Xeon).", "Our DFT code, DD-RSH-CAM's screened stand-in single point with band energies (18 atoms, 16 k-points, bands at 2 k-points): 2.1 min on 16 vCPUs (Intel Xeon).", "Our DFT code, r²SCAN single point (18 atoms, 3×3×3 k-mesh): 34 s on 4 vCPUs (Intel Xeon).", "Our DFT code, HSE06 single point with band energies (18 atoms, 16 k-points, bands at 2 k-points): 1.7 min on 16 vCPUs (Intel Xeon).", "Our DFT code, r²SCAN single point with band energies (18 atoms, 4×4×4 k-mesh, bands at 4 k-points): 93 s on 4 vCPUs (Intel Xeon).", "Our DFT code, r²SCAN DFPT Γ-point phonons, permittivity and Born charges with their ground state (18 atoms, 3×3×3 k-mesh, 4×4×4 k-mesh for the field's response in a reduced basis): 8.2 min on 16 vCPUs (AMD EPYC).", "pydefect, finite-size charge corrections, 26 runs: 1 to 4 s each on 4 vCPUs (AMD EPYC), summing to 57 s.", "Its runs, timed or not, include those on the perfect crystal, and the semilocal search for the defect's structures."]}}